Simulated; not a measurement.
{"formula": "Ca2Ir2AlSn3", "space_group": "Cm", "property": "electric field gradients and quadrupole couplings", "method": {"name": "r²SCAN", "program": "dft", "known_error": "These runs use's own PAW data, which differ from the ground state's."}, "notes": ["The gradients are for atoms at rest. Vzz is the tensor's principal value of largest size. A coupling is the size of eQVzz/h, for the isotope's tabulated quadrupole moment Q (Stone, IAEA, INDC(NDS)-0833, 2021). A site's number counts its element's sites in the structure's order.", "Spin–orbit coupling is left out, which can move the gradients at and beside Ir and Sn. In our tests it moved some heavy elements' by next to nothing, and Bi's in Bi₂Se₃ by over half."], "caution": "Some of these results are doubtful; see the notes after them.", "values": {"sites": {"Ca1": {"Vzz_1e21_V_per_m2": -3.95, "asymmetry": 0.62, "isotope": "43Ca", "quadrupole_coupling_size_MHz": 3.89, "highest_NQR_line_MHz": 0.8}, "Ca2": {"Vzz_1e21_V_per_m2": 3.29, "asymmetry": 0.88, "isotope": "43Ca", "quadrupole_coupling_size_MHz": 3.25, "highest_NQR_line_MHz": 0.638}, "Ir1": {"Vzz_1e21_V_per_m2": -7.81, "asymmetry": 0.31, "Vzz_axis": "along b", "isotope": "191Ir", "quadrupole_coupling_size_MHz": 154, "highest_NQR_line_MHz": 78.3}, "Ir2": {"Vzz_1e21_V_per_m2": -7.59, "asymmetry": 0.23, "Vzz_axis": "along b", "isotope": "191Ir", "quadrupole_coupling_size_MHz": 150, "highest_NQR_line_MHz": 75.6}, "Al": {"Vzz_1e21_V_per_m2": 3.87, "asymmetry": 0.06, "isotope": "27Al", "quadrupole_coupling_size_MHz": 13.7, "highest_NQR_line_MHz": 4.11}, "Sn1": {"Vzz_1e21_V_per_m2": 15.5, "asymmetry": 0.27}, "Sn2": {"Vzz_1e21_V_per_m2": 8.24, "asymmetry": 0.43}, "Sn3": {"Vzz_1e21_V_per_m2": 17.0, "asymmetry": 0.08}}}, "structure": {"cell": {"a": 10.823, "b": 4.293, "c": 7.433, "beta": 89.81}, "sites": [["Ca", "2a", 0, 0, 0], ["Ca", "2a", 0.1312, 0, 0.5213], ["Ir", "2a", 0.2713, 0, 0.9924], ["Ir", "2a", 0.8449, 0, 0.5031], ["Al", "2a", 0.7328, 0, 0.8082], ["Sn", "2a", 0.4132, 0, 0.2968], ["Sn", "2a", 0.42, 0, 0.7044], ["Sn", "2a", 0.7026, 0, 0.2007]], "relaxed_in": "r²SCAN", "starting_structure": "a calculated one from the Open Quantum Materials Database"}, "ground_state": {"method": "r²SCAN", "program": "dft", "energy_above_hull_meV_per_atom": 91, "magnetic_order": "none"}, "notes_on_the_results": {"notes": ["By Löwdin's projections in the DFT code, Ir1's d orbitals hold 8.26 electrons, and dxy + dx²−y² − (dxz + dyz)/2 − dz² is −0.03, with z along the axis of Vzz; Ir2's d orbitals hold 8.25 electrons, and dxy + dx²−y² − (dxz + dyz)/2 − dz² is −0.02, with z along the axis of Vzz. These counts move charge from anions to cations, so they compare only between sites with like neighbours, and to about 0.03 electron. A positive imbalance makes Vzz more positive, but uneven p orbitals, which aren't counted, often outweigh it.", "The gradient at Ir1 and Ir2 is less sure than the known error says.", "At Ca1, Ca2, Al, Sn1, Sn2 and Sn3, a coarser mesh of k-points may change the gradient by up to a quarter, or by 0.04 × 10²¹ V/m² where it is small.", "Where the asymmetry is near 1, Vzz's sign and axis say little."]}, "run_times": {"this_property": ["r²SCAN single point with electric field gradients (8 atoms, 2,240 k-points): 2.0 min on 16 vCPUs (Intel Xeon).", "r²SCAN single point with electric field gradients on a coarser k-mesh as a check (8 atoms, 1,080 k-points): 5.0 min on 4 vCPUs (Intel Xeon).", "r²SCAN single point (8 atoms, 540 k-points): 21 s on 16 vCPUs (AMD EPYC).", "Together these used 58 vCPU-minutes."]}}